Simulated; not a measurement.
{"formula": "NbMoO4", "space_group": "Cmmm", "property": "relaxed structure and formation energy", "method": {"name": "r²SCAN+U (U = 2.7 eV on Mo)", "program": "our DFT code", "known_error": "On oxides and halides with a U in our tests, it missed measured formation enthalpies by 0.03 eV per atom and volumes by 1% on average. Its competing phases and elements may have used any of our builds. Put on one zero, their energies agreed within 0.13 meV per atom in nine of ten, but about one magnetic run in fifty ended in another state."}, "notes": ["The hull is built from a list of measured and predicted phases of these elements, in the same method. Most of those were relaxed by a learned potential and then loosely by DFT, which in a few left the potential's cell as it was.", "The energies of the metals with a U, and of O₂, F₂ and Cl₂, each have a shift that is fitted to measured formation enthalpies.", "A label such as O1 counts that element's sites, in the structure's order.", "The formation energy is relative to bcc Nb, Mo's fitted energy and O₂'s fitted energy.", "In r²SCAN+U, our DFT code puts Mo₂O₃, of which our lists have no measured sample, 0.2 eV per Mo below a mixture of Mo and MoO₂, with the metal at its fitted energy. VASP, whose U acts on other orbitals, puts it 0.1 eV above. So the energy of a reaction in which trivalent Mo changes its valence is unsure by a few tenths of an eV per Mo, which can bear on the energy above the hull.", "Its gap is called direct or indirect in the zone of the magnetic cell, which is twice as large as the crystal's primitive cell and folds its bands.", "The gap in r²SCAN+U may be too narrow, but a U on Mo or W can also open a gap in a crystal that is really a metal.", "r²SCAN+U can choose the wrong magnetic order, or give one to a crystal that really has none."], "caution": "Some of these results are doubtful; see the notes after them.", "values": {"formation_energy_eV_per_atom": -2.577, "energy_above_hull_meV_per_atom": 13, "band_gap_eV": 0.84, "gap_is_direct": false, "least_direct_gap_eV": 0.99, "density_g_per_cm3": 5.85, "volume_Å3_per_atom": 11.97, "magnetic_order": "antiferromagnetic", "kind_of_order_is_decided_in_this_method": true, "net_moment_μB_per_formula_unit": 0.0, "dimensions_of_bonding": 3, "is_polar": false, "nearest_neighbours_Å": {"Nb–O": 1.96, "Mo–O": 2.11}, "neighbours": {"Nb": "6 O (2 at 1.96 and 4 at 2.02 Å) [NbO₆ octahedron, angles 78 to 102°]", "Mo": "6 O (4 at 2.11 and 2 at 2.13 Å) [MoO₆ octahedron, angles 84 to 96°]", "O1": "1 Nb at 1.96 Å and 2 Mo at 2.11 Å", "O2": "2 Nb at 2.02 Å and 1 Mo at 2.13 Å"}, "shortest_distances_of_other_pairs_Å": {"Nb–Nb": 3.13, "Mo–Mo": 3.13, "Nb–Mo": 3.71}, "lowest_mixture_of_other_formulas": [{"formula": "Nb2O5", "space_group": "C2/c", "share_of_atoms": 0.583, "formation_energy_eV_per_atom": -2.995, "structure_is_from": "the Materials Project"}, {"formula": "Mo2O3", "space_group": "R-3c", "share_of_atoms": 0.417, "formation_energy_eV_per_atom": -1.926, "structure_is_by_analogy": true}], "energy_above_that_mixture_meV_per_atom": -28}, "structure": {"cell": {"a": 6.738, "b": 6.817, "c": 3.126}, "sites": [["Nb", "2a", 0, 0, 0], ["Mo", "2c", 0.5, 0, 0.5], ["O", "4g", 0.2902, 0, 0], ["O", "4j", 0, 0.187, 0.5]], "relaxed_in": "r²SCAN+U (U = 2.7 eV on Mo)", "before_relaxation": {"source": "a calculated one from the Materials Project", "space_group": "Cmmm", "cell": {"a": 6.693, "b": 6.779, "c": 3.146}, "sites": [["Nb", "2a", 0, 0, 0], ["Mo", "2c", 0.5, 0, 0.5], ["O", "4g", 0.3016, 0, 0], ["O", "4j", 0, 0.1976, 0.5]]}}, "notes_on_the_results": {"notes": ["DFT reaches this structure both by itself and after a learned potential has taken the relaxation's first steps. Its relaxation looked for no distortion of lower symmetry, except any that an order of spins or orbitals brings. A separate calculation of its harmonic phonons, in the same method, gave an imaginary mode. That may mean that the crystal would distort at 0 K, but in a metal or a magnet it can also be only an error of that calculation. These values are for the structure as given.", "Through its 6 O, Nb shares edges with 2 Nb, and corners with 8 Mo. Through its 6 O, Mo shares edges with 2 Mo, and corners with 8 Nb.", "The crystal lies 13 meV per atom above another structure of this formula, one from our own calculations in space group I4_1md. That structure has a formation energy of −2.591 eV per atom and 12.0 Å³ per atom, and is listed with 12 atoms in its primitive cell. On its own mesh of k-points, that structure's gap is 1.2 eV in r²SCAN+U (a full calculation may find another magnetic order, and a gap that differs by about 1 eV).", "Occupations of the d shells' natural orbitals, out of 1 for each spin, with U = 2.7 eV on Mo: Mo, majority 0.97, 0.96 × 2, 0.30, 0.28 and minority 0.26, 0.24, 0.10 × 3.", "A U works against bonds between atoms of Mo or W, and favours moments in their place. In our tests the U stretched the Mo–Mo pairs of four halides 0.6 to 0.7 Å beyond their measured lengths, which r²SCAN alone missed by 0.2 to 0.3. It stretched two other crystals' by 0.2, and left several as they were. In this crystal, atoms of Mo or W have moments, and their polyhedra share edges or faces. Not all such neighbours really bond. But if these do, their moments, their couplings and the gap may be false, and a form with shorter bonds may be more stable. An oxide may also seem much more stable than it is: of 36 with such moments, the U lowered the energy above the hull in 28, and by over 100 meV per atom in 11."]}, "run_times": {"relaxation_and_ground_state": ["Our DFT code, r²SCAN+U single point, 19 runs: from 4 s (6 atoms, 128 k-points, spin-polarised) to 24 s (6 atoms, 1,296 k-points, spin-polarised) on 4 vCPUs, summing to 3.5 min.", "Our DFT code, r²SCAN+U single point, 7 runs (spin-polarised, light settings): from 7 s (12 atoms, 192 k-points) to 22 s (24 atoms, 96 k-points) on 16 vCPUs, summing to 77 s.", "Our DFT code, r²SCAN+U search for the lowest filling of the orbitals, 2 runs (6 atoms, 45 k-points, spin-polarised, light settings): 2 to 8 s each on 4 vCPUs (AMD EPYC 9R45).", "Our DFT code, r²SCAN+U relaxation, 4 runs (spin-polarised): from 10 s (6 atoms, 192 k-points, 5 steps) to 78 s (6 atoms, 576 k-points, 9 steps) on 4 vCPUs, summing to 2.4 min.", "Our DFT code, r²SCAN+U relaxation (6 atoms, 512 k-points, spin-polarised, 2 steps): 5 s on 16 vCPUs (AMD EPYC).", "Our DFT code, r²SCAN+U single point with band energies, 2 runs (12 atoms, 256 k-points, spin-polarised): 20 s (bands at 23 k-points) and 29 s (bands at 144 k-points) on 4 vCPUs.", "Together these used 49 vCPU-minutes."]}}